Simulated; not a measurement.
{"formula": "PdV2S5", "space_group": "C2/m", "property": "magnetic moments under pressure", "method": {"name": "r²SCAN, from cells of slightly less and more volume with the shape and atoms relaxed, at 0 K", "program": "dft", "known_error": "In our tests of r²SCAN on three strongly magnetic metals, the net moment's fall with pressure was within 12% of the measured one in two of them, but three times too small in YFe₂, and in 29 crystals whose d ln m/d ln V was 1 or more, another meta-GGA found no magnetic order in half, and typically differed by a factor of two in the rest."}, "notes": ["The remaining notes are on the crystal's structure and ground state.", "Without a U, r²SCAN can turn an insulating sulfide or selenide with moments into a metal, as r²SCAN did GaV₄S₈ in our tests, though most such metals had no gap in HSE06 either.", "r²SCAN can give a metal moments that are too large, or that the real one lacks, and can choose the wrong order."], "caution": "The crystal's structure or ground state is in some doubt; see the notes after the results.", "structure": {"cell": {"a": 12.271, "b": 3.138, "c": 15.633, "beta": 110.76}, "sites": [["Pd", "2a", 0, 0, 0], ["Pd", "2c", 0, 0, 0.5], ["V", "4i", 0.1418, 0, 0.3761], ["V", "4i", 0.4334, 0, 0.8166], ["S", "4i", 0.0802, 0, 0.8855], ["S", "4i", 0.1686, 0, 0.1292], ["S", "4i", 0.2636, 0, 0.6862], ["S", "4i", 0.3508, 0, 0.5001], ["S", "4i", 0.5064, 0, 0.6961]], "relaxed_in": "r²SCAN", "starting_structure": "a guess, made by putting other elements into another crystal's structure, and relaxing or resizing it with learned potentials"}, "values": {"log_moment_slope_with_log_volume": 3.34, "hydrostatic_bulk_modulus_GPa": 47.0}, "ground_state": {"method": "r²SCAN", "program": "dft", "energy_above_hull_meV_per_atom": 74, "magnetic_order": "antiferromagnetic", "kind_of_order_is_decided_in_this_method": false}, "notes_on_the_results": {"notes": ["With 2% less and more volume (steps of 0.02 in ln V), and the shape and atoms relaxed, in the same magnetic order, the pressure changes by +0.96 and −0.92 GPa, which is a bulk modulus of 47.0 GPa. Each 1% of volume changes a by 0.66%, b by 0.10% and c by −0.27%, and the angles too.", "The integral of the spin density's size, which is 0.13 μB per atom, changes by −6.03% when squeezed and by +7.33% when stretched, so d ln m/d ln V is 3.34.", "The remaining notes are on the crystal's structure and ground state.", "The magnetic order is undecided, since the lowest states are too close to rank with confidence."]}, "run_times": {"this_property": ["r²SCAN relaxation in a fixed cell, 9 runs (32 atoms, 160 k-points, spin-polarised): from 3.1 min (3 steps) to 9.3 min (6 steps) on 16 vCPUs (Intel Xeon), summing to 47 min."]}}